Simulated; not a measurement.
{"formula": "V3Ni", "space_group": "Pm-3n", "property": "surface energy and work function", "of": {"face": "(1 1 0)", "termination": "half a plane of Ni, with V at 0.82 Å beneath it as cut"}, "method": {"name": "r²SCAN on a slab", "program": "dft"}, "notes": ["The cut leaves half of one plane on each side, and a face that ends in a whole plane can have very different values.", "The cut breaks 39.4 V–Ni (2.59 to 2.60 Å) and 32.8 V–V (2.32 to 2.85 Å) bonds per nm², for the two new faces together.", "The slab is bare and stoichiometric. A learned potential (PET-OMat) chose its cut and starting positions, from which r²SCAN relaxed it."], "caution": "Some of these results are doubtful; see the notes after them.", "values": {"surface_energy_J_per_m2": null, "work_function_eV": null}, "structure": {"cell": {"a": 4.641}, "sites": [["V", "6c", 0.25, 0, 0.5], ["Ni", "2a", 0, 0, 0]], "relaxed_in": "r²SCAN", "starting_structure": "a calculated one from the Materials Project", "slab": {"atoms": 32, "thickness_A": 13.1, "surface_cell": {"a": 4.64, "b": 6.56, "gamma": 90.0}}}, "ground_state": {"method": "r²SCAN", "program": "dft", "energy_above_hull_meV_per_atom": 0, "magnetic_order": "antiferromagnetic"}, "notes_on_the_results": {"notes": ["The slab, or the cell that it's set against, may not have kept the crystal's state of spins and orbitals. So its figures are unreliable, and none is given as a value.", "The remaining notes are on the crystal's structure and ground state.", "DFT often gives a metal weak moments that the real one lacks, so this one's may not be real."], "on_the_method": {"known_error": "None applies, since it gives no value."}}, "run_times": {"this_property": ["The learned potential PET-OMat, first guess at the structure, which DFT may not use (8 atoms): 8 s on 4 vCPUs (Intel Xeon).", "The learned potential PET-OMat, screening and relaxations of candidate slabs, 3 runs (at most 96 atoms): from 41 s (1 face) to 1.7 min (8 faces) on 16 vCPUs, summing to 3.5 min.", "r²SCAN relaxation in a fixed cell, with its SCF unconverged, 5 runs (spin-polarised, cell with vacuum): from 8.3 min (24 atoms, 64 k-points) to 92 min (48 atoms, 36 k-points) on 16 vCPUs, summing to 2.9 h.", "r²SCAN relaxation in a fixed cell, unfinished (48 atoms, 30 k-points, spin-polarised, cell with vacuum): 5.0 h on 32 vCPUs (AMD EPYC).", "r²SCAN relaxation in a fixed cell, 4 runs (spin-polarised, cell with vacuum): from 2.2 h (32 atoms, 48 k-points, 5 steps) to 3.3 h (24 atoms, 64 k-points, 13 steps) on 32 vCPUs, summing to 11 h.", "r²SCAN single point, 7 runs (spin-polarised): from 1.8 min (8 atoms, 2,016 k-points) to 34 min (48 atoms, 81 k-points, cell with vacuum) on 16 vCPUs (AMD EPYC), summing to 1.7 h.", "Together these used 574 vCPU-hours.", "These runs were for 5 cuts of its faces together."]}}